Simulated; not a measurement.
{"formula": "Ba2GaGeN", "space_group": "P2_1/m", "property": "effective masses", "method": {"name": "r²SCAN+rVV10 without spin–orbit coupling or phonons, as the bare bands' conductivity masses, averaged over each edge's carriers at 300 K", "program": "The DFT code and BoltzTraP2 26.3.1", "known_error": "Our tests don't cover masses that fail their checks, or that are from a gap under 0.1 eV."}, "caution": "Some of these results are doubtful; see the notes after them.", "structure": {"cell": {"a": 7.246, "b": 4.183, "c": 9.266, "beta": 108.85}, "sites": [["Ba", "2e", 0.1887, 0.25, 0.3819], ["Ba", "2e", 0.2033, 0.25, 0.961], ["Ga", "2e", 0.5398, 0.25, 0.754], ["Ge", "2e", 0.6574, 0.25, 0.2969], ["N", "2e", 0.8146, 0.25, 0.828]], "relaxed_in": "r²SCAN+rVV10", "starting_structure": "a measured one from the Crystallography Open Database"}, "values": {"electron_mass_mₑ": null, "hole_mass_mₑ": null}, "ground_state": {"method": "r²SCAN+rVV10", "program": "dft", "energy_above_hull_meV_per_atom": 0, "magnetic_order": "none"}, "notes_on_the_results": {"notes": ["Carrier masses, by BoltzTraP2 on the DFT code's bands in r²SCAN+rVV10 without spin–orbit coupling, whose gap is 0.10 eV. They are averaged over the carriers in all of a band edge's valleys at 300 K, with one relaxation time. Below, k is in the reciprocal axes of the conventional cell. The figures in these notes are only a guide, and aren't given as values.", "Electrons, whose edge lies at a point near k = (0.49, 0.45, −0.46): 0.29 mₑ along b, 0.43 at 30° from the normal to the ab plane and 1.04 at 30° from a, with a harmonic mean of 0.45. Their density-of-states mass, with all bands and valleys, is 0.96 mₑ. At the edge's own wavevector, the next band lies 0.14 eV higher. Among the states within 0.1 eV of the edge, that vertical distance falls to zero.", "Holes, whose edge lies at Γ: 0.090 mₑ along b, 0.98 at 2° from c and 32.2 at 2° from the normal to the bc plane, with a harmonic mean of 0.25. Their density-of-states mass, with all bands and valleys, is 1.17 mₑ. At the edge's own wavevector, the next band lies 0.60 eV lower. Among the states within 0.1 eV of the edge, that vertical distance falls to about 0.42 eV.", "With a gap under 0.1 eV the masses are unsure, since a slight error in the levels could close it, or change a light mass greatly.", "The remaining notes are on the crystal's structure and ground state.", "In r²SCAN+rVV10, a gap as narrow as this crystal's is often half the real one, or less."]}, "run_times": {"this_property": ["r²SCAN+rVV10 single point with band energies, 6 runs (10 atoms, 96 k-points): from 9 s (bands at 63 k-points) to 18 s (bands at 320 k-points) on 16 vCPUs (AMD EPYC), summing to 81 s.", "r²SCAN+rVV10 single point with band energies (10 atoms, 96 k-points, bands at 2 k-points): 16 s on 4 vCPUs (AMD EPYC).", "BoltzTraP2, band interpolation and Boltzmann transport (10 atoms, 4 bands, 701 irreducible k-points): 30 s on 4 vCPUs (Intel Xeon).", "Together these used 25 vCPU-minutes."]}}